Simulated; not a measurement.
{"formula": "C2H2BrN3", "space_group": "Pbca", "property": "electric field gradients and quadrupole couplings", "method": {"name": "r²SCAN+rVV10", "program": "dft", "known_error": "In our tests on 74 crystals, 83 quadrupole couplings of various elements lay typically 10% from the measured ones, and within 25% four times in five, though small ones can be far off."}, "notes": ["The gradients are for atoms at rest. Vzz is the tensor's principal value of largest size. A coupling is the size of eQVzz/h, for the isotope's tabulated quadrupole moment Q (Stone, IAEA, INDC(NDS)-0833, 2021). A site's number counts its element's sites in the structure's order.", "Our tests had no ²H, and no ¹⁴N in a molecule. Where water or a CH₃, NH₃ or NH₄ group turns, a measured coupling is an average, and can be far smaller.", "The remaining notes are on the crystal's structure and ground state.", "In a crystal of molecules, the gap in r²SCAN+rVV10 was typically 35 to 45% narrower than by G₀W₀ in our tests."], "caution": "Some of these results are doubtful; see the notes after them.", "structure": {"cell": {"a": 7.872, "b": 9.873, "c": 10.443}, "sites": [["C", "8c", 0.1398, 0.1027, 0.3858], ["C", "8c", 0.2206, 0.5471, 0.5478], ["H", "8c", 0.1503, 0.5469, 0.6365], ["H", "8c", 0.2446, 0.1667, 1.0025], ["N", "8c", 0.1422, 0.5306, 0.8788], ["N", "8c", 0.2221, 0.1565, 0.4871], ["N", "8c", 0.2335, 0.564, 0.9843], ["Br", "8c", 0.0312, 0.2107, 0.2643]], "relaxed_in": "r²SCAN+rVV10", "starting_structure": "a measured one from the Crystallography Open Database"}, "values": {"sites": {"C1": {"Vzz_1e21_V_per_m2": 1.34, "asymmetry": 0.63}, "C2": {"Vzz_1e21_V_per_m2": -2.35, "asymmetry": 0.45}, "H1": {"Vzz_1e21_V_per_m2": 2.81, "asymmetry": 0.09, "isotope": "2H", "quadrupole_coupling_size_MHz": 0.194, "highest_NQR_line_MHz": 0.15}, "H2": {"Vzz_1e21_V_per_m2": 2.21, "asymmetry": 0.17, "isotope": "2H", "quadrupole_coupling_size_MHz": 0.153, "highest_NQR_line_MHz": 0.121}, "N1": {"Vzz_1e21_V_per_m2": -8.26, "asymmetry": 0.92, "isotope": "14N", "quadrupole_coupling_size_MHz": 4.08, "highest_NQR_line_MHz": 4.0}, "N2": {"Vzz_1e21_V_per_m2": -6.69, "asymmetry": 0.37, "isotope": "14N", "quadrupole_coupling_size_MHz": 3.3, "highest_NQR_line_MHz": 2.78}, "N3": {"Vzz_1e21_V_per_m2": 5.71, "asymmetry": 0.57, "isotope": "14N", "quadrupole_coupling_size_MHz": 2.82, "highest_NQR_line_MHz": 2.52}, "Br": {"Vzz_1e21_V_per_m2": 79.7, "asymmetry": 0.06, "Vzz_axis": "towards a neighbouring C", "isotope": "79Br", "quadrupole_coupling_size_MHz": 595, "highest_NQR_line_MHz": 298}}}, "ground_state": {"method": "r²SCAN+rVV10", "program": "dft", "energy_above_hull_meV_per_atom": 294, "magnetic_order": "none"}, "notes_on_the_results": {"notes": ["Among the atoms of Br, Vzz lies along 4 different directions.", "By Löwdin's projections, Br's p orbital along the axis of Vzz holds 1.15 electrons, and the two across it 1.93 each on average. These counts move charge from anions to cations, so they compare only between sites with like neighbours, and to about 0.03 electron. In our tests such counts followed large changes of a gradient, but not always those of about 10%.", "Where the asymmetry is near 1, Vzz's sign and axis say little.", "The remaining notes are on the crystal's structure and ground state.", "Its volume ends 6% smaller than in the measured structure from which it began. The calculation leaves out thermal and zero-point expansion."]}, "run_times": {"this_property": ["r²SCAN+rVV10 single point with electric field gradients (64 atoms, 54 k-points): 29 s on 16 vCPUs (Intel Xeon).", "r²SCAN+rVV10 single point (64 atoms, 54 k-points): 30 s on 16 vCPUs (Intel Xeon).", "Together these used 16 vCPU-minutes."]}}